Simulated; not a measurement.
{"material": "amorphous Hf₀.₉Y₀.₁O₁.₁₉N₀.₅₁ on 4H-SiC", "family": "amorphous insulators on GaN and silicon carbide", "design": {"channel": "4H-SiC", "host": "Hf", "guest": "Y", "share": 0.1, "nitrogen": 0.3}, "what": "band alignment of amorphous Hf₀.₉Y₀.₁O₁.₁₉N₀.₅₁ on 4H-SiC(0001)", "method": "The line-up is the mean of 10 stacks in r²SCAN, and the insulator's edges are the median of 6 vibrating cells in dielectric-dependent PBE0. All were quenched with the learned potential PET-MAD. The channel's edges are HSE06's, with spin–orbit coupling. The code is our DFT code, but for the channel's lattice and spin–orbit shift and the permittivity, which are VASP's. The interfaces are abrupt, with no interlayer. A stack has a gap if r²SCAN gives it over 0.3 eV at its one k-point. The others are averaged in, and the barriers are unsound if they are the majority. The optical permittivity is from r²SCAN in VASP.", "check_against_measurements": {"summary": "Barriers for holes were compared with 18 photoemission values from three groups, mostly of simple oxides on GaN. A change of insulator within one group's values was 0.63 eV off, against 1.03 eV for predicting no change, but among the metal oxides alone it was hardly better than predicting no change. Barriers for electrons failed the same check (1.6 eV off, no better than no change), and oxynitrides, the interface's own dipole and the other properties are unchecked.", "properties": {"barrier for holes": {"bar": "missed, with an error in a change of 0.63 eV, where 0.5 was allowed and predicting no change gives 1.03", "least_change_taken_as_resolved": "0.65 eV"}}, "failed": {"barrier for electrons": "an error in a change of 1.63 eV, against a bar of 0.50 and 1.60 for predicting no change"}}, "known_limit": "Against 12 measured cases on GaN and SiC, ten of this method's conduction edges were within about 0.8 eV, as often high as low. MgO's was about 3 eV too low, and that of an oxide of Al and Ti 1.5 eV too high. So a change in the barrier for electrons between insulators was no better than predicting none.", "caveats": ["By our own rule, a cell is partly crystallised if its cations' strongest Bragg peak is over half a perfect crystal's. Glassy ones have 0.15 to 0.4 of it, and some lie between.", "The hybrid's gaps of these glasses can miss those of real films by about 2 eV either way. Silica's is 9.9 eV against a measured 8.9 (Afanas'ev and Stesmans, 2000), and MgO's barriers on GaN are 2.3 eV for holes and 0.1 for electrons, against a measured 1.2 and 2.8 (Supardan and colleagues, 2019)."], "against_photoemission": "This very pair wasn't compared. In the check's HfO₂ on 4H-SiC, the insulator's conduction edge over the channel's valence edge is 0.23 eV above one group's measured value, and the barrier for holes is 0.57 eV above one group's measured value. Nitrogen moves the valence edge, and this design may miss by another amount.", "percent_of_stacks_with_a_gap": 100.0, "channel_gap_ev": 3.137, "values": {"electron_barrier_ev": 0.08, "hole_barrier_ev": 1.102, "insulator_gap_ev": 4.319, "density_g_cm3": 9.063, "optical_permittivity": 5.039}, "standard_errors_of_sampling": {"electron_barrier_ev": 0.07, "hole_barrier_ev": 0.074, "insulator_gap_ev": 0.051, "density_g_cm3": 0.06, "optical_permittivity": 0.044}, "partly_crystallised_but_counted_with_the_rest": {"stacks": "2 of 10", "cells_of_the_glass": "0 of 6"}, "definitions": "The barrier for holes is the channel's valence edge less the insulator's, and that for electrons is the insulator's conduction edge less the channel's. By our own rule, the glass's valence edge passes over one filled level for every 20 anions, which in oxides usually puts it 0.2 to 0.7 eV under the highest, and with nitrogen can put it further. Its conduction edge passes over up to as many empty levels that are spread over fewer than ten atoms.", "run_times": ["r²SCAN and HSE06 on the channel's crystal in our DFT code (8 atoms): 8 s on 16 vCPUs (Intel Xeon).", "melt, quench and vibrations of the glass with PET-MAD, 6 runs (105 atoms): 1,625 to 1,738 s each on 4 vCPUs (AMD EPYC).", "r²SCAN relaxation of the glass in our DFT code, 6 runs (105 atoms): 248 to 1,075 s each on 16 vCPUs (AMD EPYC, Intel Xeon).", "levels of the glass in our DFT code, once with HSE06 and twice with dielectric-dependent PBE0, 6 runs (105 atoms): 567 to 941 s each on 16 vCPUs (AMD EPYC).", "melt and quench of the insulator on the channel with PET-MAD, 10 runs (278 atoms): 1,010 to 2,193 s each on 16 vCPUs (AMD EPYC, Intel Xeon).", "r²SCAN relaxation of the stack in our DFT code, 10 runs (374 atoms): 303 to 658 s each on 16 vCPUs (AMD EPYC, Intel Xeon)."]}